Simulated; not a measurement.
{"formula": "FeRuO4", "space_group": "I4_1md", "property": "band gap", "method": {"name": "HSE06, without phonons or spin–orbit coupling", "program": "dft", "known_error": "In our tests on 44 magnetic insulators of 3d metals, HSE06 missed the measured gap, mostly an edge of absorption, by 0.7 eV on average, and was usually too wide."}, "notes": ["An atomic sphere holds only a third to three quarters of a 4d or 5d ion's spin.", "Coordinates of k are in the reciprocal axes of the conventional cell.", "The remaining notes are on the crystal's structure and ground state.", "r²SCAN+U can choose the wrong magnetic order, or give one to a crystal that really has none."], "caution": "Some of these results are doubtful; see the notes after them.", "structure": {"cell": {"a": 6.468, "c": 6.033}, "sites": [["Fe", "4a", 0, 0, 0], ["Ru", "4a", 0, 0, 0.4877], ["O", "8b", 0, 0.1981, 0.2525], ["O", "8b", 0, 0.1974, 0.7339]], "relaxed_in": "r²SCAN+U (U = 2.5 eV on Fe)", "starting_structure": "a calculated one from the Alexandria database"}, "values": {"band_gap_eV": 1.53, "gap_type": "direct", "valence_top_at": "zone-boundary point k = (1, 0, 0)", "conduction_bottom_at": "zone-boundary point k = (1, 0, 0)", "least_direct_gap_eV": 1.53, "sizes_of_the_largest_moments_within_atomic_spheres_μB": {"Fe": 3.96, "Ru": 1.51, "O": 0.16}}, "ground_state": {"method": "r²SCAN+U", "program": "dft", "energy_above_hull_meV_per_atom": 0, "band_gap_eV": 0.33, "magnetic_order": "antiferromagnetic"}, "notes_on_the_results": {"notes": ["HSE06 can hold up moments and open a false gap in a compound of a 4d or 5d metal that is really a metal, as many ruthenates and molybdates are.", "The remaining notes are on the crystal's structure and ground state.", "The ground state leaves out spin–orbit coupling, which is strong on Ru, and can change or remove the moments, and with them the order and any gap."]}, "run_times": {"this_property": ["HSE06 single point with band energies (12 atoms, 4×4×4 k-mesh, bands at 2 k-points, spin-polarised): 47 s on 16 vCPUs (AMD EPYC)."]}}